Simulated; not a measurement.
{"formula": "TiWO4", "space_group": "P2/m", "property": "electronic permittivity and Born charges", "method": {"name": "HSE06 perturbation theory, with the ions held, on the structure from r²SCAN+U (U = 1.4 eV on Ti and 3 eV on W), in its magnetic order and averaged over that order's domains", "program": "dft", "known_error": "In our tests of HSE06 on 15 magnetic insulators, beside four in which it gave no value or didn't finish, the electronic permittivity was typically 6% from the measured one, and no crystal's mean error was much over 10%, except in two compounds of Eu, whose values were 20 and 51% too high, but no tested crystal had a moment on a 4d or 5d metal."}, "notes": ["The indices and the reflectance, at normal incidence, hold well below the gap and above the vibrations, and the polarisability is by Clausius and Mossotti's relation. A single permittivity is a mean over directions, and the single index and the reflectance follow from the mean electronic permittivity. The principal indices are listed lowest first, and the birefringence is their spread.", "Tensors have x along a and y in the plane of a and b, and a Born tensor is that of the atom at its site's listed position, with a row for each direction of the field. An element's sites are numbered in the structure's order.", "The structure's stability wasn't tested in HSE06.", "The values leave out spin–orbit coupling.", "The remaining notes are on the crystal's structure and ground state.", "The gap in r²SCAN+U may be too narrow, but a U on Mo or W can also open a gap in a crystal that is really a metal.", "The magnetic orders were compared without spin–orbit coupling, which is strong on W, and can change which is lowest.", "r²SCAN+U can choose the wrong magnetic order, or give one to a crystal that really has none."], "caution": "Some of these results are doubtful; see the notes after them.", "values": {"electronic_permittivity": 10.3, "refractive_index": 3.21, "principal_refractive_indices": [3.002, 3.298, 3.324], "birefringence": 0.322, "reflectance_below_the_gap": 0.276, "electronic_polarisability_Å3_per_formula_unit": 12.0, "electronic_permittivity_tensor": [[10.6, 0, -0.82], [0, 10.9, 0], [-0.82, 0, 9.43]], "born_charges_e": [{"site": "Ti1", "mean": 7.37, "tensor": [[5.96, 0, 0.12], [0, 7.41, 0], [1.46, 0, 8.74]]}, {"site": "Ti2", "mean": 6.87, "tensor": [[6.35, 0, -0.98], [0, 6.83, 0], [-1.3, 0, 7.44]]}, {"site": "W1", "mean": 4.44, "tensor": [[5.64, 0, -2.69], [0, 4.08, 0], [-1.63, 0, 3.61]]}, {"site": "W2", "mean": 4.71, "tensor": [[5.34, 0, 2.01], [0, 4.58, 0], [1.26, 0, 4.19]]}, {"site": "O1", "mean": -2.17, "tensor": [[-2.64, 0, -1.59], [0, -2.07, 0], [-0.76, 0, -1.8]]}, {"site": "O2", "mean": -3.18, "tensor": [[-3.39, 0, -2.05], [0, -3.03, 0], [-1.56, 0, -3.12]]}, {"site": "O3", "mean": -3.53, "tensor": [[-2.84, 0, -1.48], [0, -3.63, 0], [-2.58, 0, -4.13]]}, {"site": "O4", "mean": -3.76, "tensor": [[-3.24, 0, 1.89], [0, -3.72, 0], [2.54, 0, -4.34]]}, {"site": "O5", "mean": -2.23, "tensor": [[-2.76, 0, 1.85], [0, -2.03, 0], [1.01, 0, -1.9]]}, {"site": "O6", "mean": -2.61, "tensor": [[-2.63, 0, 1.63], [0, -2.68, 0], [1.47, 0, -2.53]]}]}, "structure": {"cell": {"a": 4.703, "b": 2.992, "c": 14.124, "beta": 90.36}, "sites": [["Ti", "1a", 0, 0, 0], ["Ti", "2n", 0.4983, 0.5, 0.1593], ["W", "1h", 0.5, 0.5, 0.5], ["W", "2m", -0.0026, 0, 0.3257], ["O", "2m", 0.2824, 0, 0.4298], ["O", "2m", 0.304, 0, 0.7746], ["O", "2m", 0.315, 0, 0.0956], ["O", "2n", 0.1849, 0.5, 0.9354], ["O", "2n", 0.2157, 0.5, 0.6033], ["O", "2n", 0.212, 0.5, 0.2569]], "relaxed_in": "r²SCAN+U (U = 1.4 eV on Ti and 3 eV on W)", "starting_structure": "a calculated one from the Materials Project"}, "ground_state": {"method": "r²SCAN+U", "program": "dft", "energy_above_hull_meV_per_atom": 13, "magnetic_order": "antiferromagnetic"}, "notes_on_the_results": {"notes": ["Those differ slightly, which adds to the error of any difference between the runs, and can by itself fail a check.", "The field's first k-mesh was too coarse, so HSE06's response is from a finer one.", "Where the gap without exact exchange is narrow or closed, as it is here, HSE06's electronic permittivity can be far off.", "The remaining notes are on the crystal's structure and ground state.", "In its magnetic order, a distortion shifts atoms by up to 0.01 Å, which is averaged out in the structure that is given.", "A U works against bonds between atoms of Mo or W, and favours moments in their place. In this crystal, atoms of Mo or W have moments, and their polyhedra share edges or faces. Not all such neighbours really bond. But if these do, their moments, their couplings and the gap may be false, and a form with shorter bonds may be more stable. An oxide may also seem much more stable than it is: of 36 with such moments, the U lowered the energy above the hull in 28, and by over 100 meV per atom in 11."]}, "run_times": {"this_property": ["HSE06 single point (36 atoms, 32 k-points, spin-polarised): 24 min on 16 vCPUs (AMD EPYC).", "HSE06 DFPT permittivity and Born charges with their ground state (36 atoms, 32 k-points, spin-polarised): 1.9 h on 32 vCPUs (AMD EPYC).", "PBEsol+U single point, 3 runs (36 atoms, spin-polarised): from 21 s (32 k-points) to 56 s (128 k-points) on 16 vCPUs (AMD EPYC), summing to 98 s.", "PBEsol+U search for the lowest filling of the orbitals (36 atoms, 9 k-points, spin-polarised, light settings): 3.5 min on 4 vCPUs (AMD EPYC).", "PBEsol+U single point with band energies, 2 runs (36 atoms, 128 k-points, spin-polarised): 48 s (bands at 14 k-points) and 95 s (bands at 133 k-points) on 16 vCPUs (AMD EPYC).", "HSE06 DFPT permittivity and Born charges with their ground state (36 atoms, 96 k-points, further k-points of its own for the field's response, spin-polarised): 89 min on 32 vCPUs (AMD EPYC).", "Together these used 116 vCPU-hours."]}}